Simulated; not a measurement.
{"subject": "Segregation of Si in place of Co to the coincidence interface of Si-terminated CoSi2(111) with Si-terminated 3C-SiC(111)", "series": ["Guests in place of Co at the coincidence interface of Si-terminated CoSi2(111) with Si-terminated 3C-SiC(111), in which the guest changes", "Si in place of Co at the interfaces of CoSi2 (fluorite), in which the other material or the faces that meet changes"], "method": "Plane-wave PAW r²SCAN, at a cutoff of 510 eV, with no spin–orbit coupling, zero-point energy or entropy. The periodic cell has 212 sites and one guest for every 1.10 nm² of the interface, 11.3 Å from its images. Its size is fixed, and its second interface, whose atoms are held, is 12.5 Å away across the CoSi2. The learned potential PET-MAD proposed forms at the interface from 30 starts. r²SCAN relaxed 2 of those forms, mostly the likeliest to be lowest. The perfect crystal, in a cell of 96 sites, was searched likewise. A guest beside a vacancy wasn't tried, and a large one may lie lower there. Nor was it tried on the sites of the SiC or inside that, where it may lie lower. Relaxations ran to 0.015 eV/Å, looser than the program's default, on 4 k-points with a Gaussian smearing of 0.25 eV. Each energy is a single point on 25 k-points, at a smearing of 0.15 eV, with a search for lower electronic states, extrapolated to no smearing. In those the program solves a few k-points and interpolates to the rest, which isn't its default, and the search's trials take a coarser mesh. The other cells' meshes are about as dense. The other methods are such single points on r²SCAN's lowest structures, scaled to their own volume of CoSi2: PBEsol (390 eV, lengths × 0.9993) and RPBE (390 eV, lengths × 1.0144). Neighbours are an element's atoms up to 1.25 times as far as its nearest. A segregation energy is a form's energy less that of the guest's lowest form in the perfect crystal, so a negative one means that the interface binds it. Whether the guest would dissolve or precipitate isn't tested.", "known_errors": "In our tests on 6 cases at interfaces, twice the area moved the lowest segregation energy by 0.04 eV on average (8% of the mean size, and at most 0.11 eV), and the change in the work of separation by 0.07 eV on average (8% of the mean size, and at most 0.18 eV). Harder searches on other potentials found a form over 0.05 eV lower, in the bulk or at the interface, in none of 20 random cases, and on the faces in 4 of 20. None of those tests had a compound wire or SiO2. ", "lab_check": "Too few measurements could be compared to pass or fail our segregation energies at interfaces. Against the only one, a loosely measured enthalpy at Al's interface with Al₂O₃, r²SCAN bound the guest too weakly, by 57% of the measured size.", "clean_interface": {"method": "r²SCAN", "surface_cells_of_wire_and_partner": [9, 13], "angle_between_their_shortest_lattice_vectors_deg": 13.9, "wire_strain_percent": 0, "partner_principal_strains_percent": [1.5, 1.5], "wire_thickness_A": 12.5, "partner_thickness_A": 10.2, "wire_atoms_in_a_full_layer": 27, "wire_atoms_added_at_the_interface": 0, "wires_outer_layers": [{"atoms": 27, "spacing_from_the_partners_first_layer_A": 2.81}], "pairs_across_the_interface": {"Co-C": {"shortest_A": 3.48}, "Co-Si": {"shortest_A": 2.53, "within_2.84_A": {"pairs_per_nm2": 5.4, "mean_A": 2.58}}, "Si-C": {"shortest_A": 2.94}, "Si-Si": {"shortest_A": 2.36, "within_2.66_A": {"pairs_per_nm2": 8.2, "mean_A": 2.46}}}, "a_layer_of_the_wire": "It has 3 planes, over which its values are means. The outermost plane is 2.18 Å from the partner's first layer.", "work_of_separation_J_m2": 2.98, "work_of_parting_one_layer_within_the_wire_J_m2": 3.09, "found_by": "learned potentials' searches over translations and the number of the wire's formula units, with the lowest forms relaxed in r²SCAN. The orientation and termination were chosen, and the interface was kept sharp."}, "in_the_perfect_crystal": [{"form": "in place of Co", "r²SCAN": {"site_without_the_guest": {"neighbours": "8 Si at a mean 2.30 Å", "Voronoi_volume_A3": 10.6}, "guest_to_neighbours_A": {"Si": [2.45, 2.45, 2.45, 2.45, 2.45, 2.45, 2.45, 2.45]}, "guest_Voronoi_volume_A3": 12.7, "largest_move_of_the_host_A": 0.15, "guest_Bader_charge_e": -0.8}}], "at_the_interface": [{"form": "in place of Co, 1.9 Å from the plane", "such_places_per_nm2": 2.72, "r²SCAN": {"site_without_the_guest": {"neighbours": "7 Si at a mean 2.26 Å", "Voronoi_volume_A3": 11.5}, "guest_to_neighbours_A": {"Si": [2.35, 2.36, 2.37, 2.41, 2.44, 2.44, 2.45]}, "guest_Voronoi_volume_A3": 13.5, "largest_move_of_the_host_A": 0.18, "guest_Bader_charge_e": -0.7, "segregation_energy_eV": -0.13}}, {"form": "in place of Co, 1.4 Å from the plane (the roomiest site)", "such_places_per_nm2": 2.72, "r²SCAN": {"site_without_the_guest": {"neighbours": "8 Si at a mean 2.37 Å", "Voronoi_volume_A3": 11.7}, "guest_to_neighbours_A": {"Si": [2.33, 2.33, 2.36, 2.45, 2.55, 2.63, 2.72]}, "guest_Voronoi_volume_A3": 13.9, "largest_move_of_the_host_A": 0.33, "guest_Bader_charge_e": -0.52, "segregation_energy_eV": -0.01}}], "lowest_form": {"segregation_energy_eV": {"r²SCAN": -0.13, "PBEsol": -0.23, "RPBE": -0.18}, "agreement": "The methods agree on the sign. In r²SCAN, PBEsol and RPBE the interface binds the guest. They span 0.10 eV, or 43% of the largest."}, "cohesion": {"method": "The cell is parted between its two materials by 13 Å of vacuum, with a dipole correction, and relaxed. The change in the work of separation is the guest's energy on the faces less that in its lowest form at the interface (Rice and Wang's measure), so a positive one strengthens it and a negative one embrittles it. This is ideal brittle parting, with no plasticity, and it matters only as far as the guest gathers there. r²SCAN relaxed 1 of the potential's forms on the faces. The two materials stay joined at the cell's second interface.", "lab_check": "This sort missed its lab check, of the sign of a guest's effect on adhesion. With the guest in the lowest form that counted on either face, r²SCAN (in some cases r²SCAN+rVV10) had the right sign in 12 of 13 cases where it lowers a measured adhesion, and in 6 of 11 where it raises one (3 of 11 before we found values on oxides' faces unsound, and stopped counting them). With the guest kept on the wire's face those were 9 of 13 and 9 of 11. Most of the measurements are loose, and a bare face can be far more reactive than a real one.", "doubts": ["Some of these results are doubtful; see the notes after them."], "with_the_guest_on_the_face_of_the_wire": {"form": "in place of Co, 0.2 Å beneath the outermost plane of the face of CoSi2", "r²SCAN": {"site_without_the_guest": {"neighbours": "7 Si at a mean 2.29 Å"}, "guest_off_that_site_A": 0.43, "guest_to_neighbours_A": {"Si": [2.4, 2.41, 2.41, 2.54, 2.54, 2.54, 2.73]}, "largest_move_of_the_host_A": 0.26, "guest_Bader_charge_e": -0.43, "change_in_work_function_eV": -0.18, "segregation_energy_eV": -1.63}, "change_in_work_of_separation_eV_per_guest": {"r²SCAN": -1.49, "PBEsol": -1.38, "RPBE": -1.28}, "at_this_coverage": {"r²SCAN": {"J_m2": -0.22, "percent_of_the_clean_work": -7.3}}, "agreement": "The methods agree on the sign. In r²SCAN, PBEsol and RPBE it lowers the work of this parting, which may not be the easiest. They span 0.21 eV, or 14% of the largest."}, "with_the_guest_on_the_face_of_the_other_material": "No form there counted, so there's no value, though that parting may be the easier one.", "notes_on_the_results": {"doubts": ["In r²SCAN, PBEsol and RPBE, on the faces, the cell without the guest is magnetic, and the guest can change its moments."]}}, "structure": {"about": "The lowest form at the interface, relaxed in r²SCAN, in Å, from the guest outwards. The interface is normal to z.", "cell": [[11.276, 0.0, 0.0], [-5.638, 9.765, 0.0], [0.0, 0.0, 22.622]], "atoms": "Si 0.00 0.00 0.00; Si 2.01 -1.02 0.64; Si -1.83 -1.26 0.78; Si -0.05 2.28 0.65; Si 0.01 0.04 -2.41; Si -1.93 1.29 -0.78; Si 1.99 1.13 -0.87; Si -0.15 -2.33 -0.75; Si -0.83 -1.33 2.92; Si 0.07 1.66 2.90; C 0.50 -0.10 3.49; Co -3.55 0.06 0.25; Co 1.73 -3.22 0.18; Co -0.06 -2.15 -2.98; Co 1.79 3.24 -0.17; Co -1.89 1.14 -3.01; Si 2.24 -0.63 2.92; Co 1.87 1.12 -3.09; Co 3.80 0.05 -0.14; Co -1.94 3.42 0.21; Co -1.99 -3.41 0.23; Si -3.05 0.84 2.78; Si 1.85 -3.21 -2.24; Si 3.69 -2.13 -0.79; Si 3.69 2.21 0.59; Si -3.75 0.03 -2.20; C -1.70 2.09 3.43; Si 1.85 -1.06 -3.83; Si -3.73 2.23 0.66; Si -1.96 -3.26 -2.22; Si -3.79 -2.14 -0.65; Si -1.93 -1.07 -3.82; Si -0.02 2.23 -3.83; Si 3.77 0.05 -2.37; C -2.57 -0.85 3.54; Si -0.07 -4.41 0.65; Si -1.92 3.35 -2.24; Si 1.84 3.30 -2.39; Si -0.08 4.48 -0.74; C -0.32 -3.08 3.44; Si 1.43 -3.59 2.70; C 1.41 2.89 3.49; Si 3.13 2.38 2.88; C 2.74 -2.39 3.43; C 3.54 0.62 3.49; Si -2.08 3.82 2.69; Co -3.79 -2.12 -2.95; Co 3.73 -2.13 -3.05; Si -3.84 -2.12 3.03; Co -0.05 4.41 -3.00; Si -1.64 -4.27 2.77; Si 0.51 -0.11 5.38; Si 1.02 4.65 2.88; Si 3.66 -4.19 0.62; Si -0.01 -2.10 -5.27; Si -5.55 1.12 -0.73; Si -0.05 -4.29 -3.81; Si -1.89 1.04 -5.32; Si 1.86 1.13 -5.35; Si -3.77 2.21 -3.80; Si 5.69 -0.86 0.70; Si 3.75 2.21 -3.83; Si -3.81 4.40 -0.75; Si -1.68 2.13 5.34; Si 5.26 0.08 2.88; C -4.76 1.39 3.43; Si -2.54 -0.85 5.42; Si 4.50 -2.94 2.78; C -1.23 0.40 5.99; Si -0.33 -3.11 5.34; C -3.36 -3.84 3.53; Si 1.40 2.89 5.38; C 0.96 -1.87 5.97; Co 5.52 -3.08 0.26; C 1.82 1.13 5.99; Si 2.70 -2.39 5.34; Co -5.60 3.23 0.20; Co -5.62 1.14 -3.00; Si 3.55 0.62 5.38; Co 1.87 -1.01 -6.15; Co -0.01 2.16 -6.14; Co -3.80 4.39 -3.01; Co -1.87 -1.15 -6.16; Si -5.18 3.17 2.69; C -3.82 4.39 3.35; Si 5.60 -3.18 -2.20; Si -0.02 4.35 -5.28; C -2.06 -2.61 5.98; Si 3.73 -4.28 -3.82; Si -3.80 -2.13 -5.31; C -0.35 3.38 5.97; Si 3.79 -2.07 -5.34; Si 5.64 -1.03 -3.84; C 5.71 -1.66 3.54; Si -5.66 3.29 -2.23; Si -0.06 0.02 -6.97; Si -4.72 1.40 5.33; C 3.98 -1.14 5.99; C -3.41 2.64 5.94; C -4.29 -0.35 5.98; Si -3.37 -3.87 5.41; Co -0.05 -4.24 -6.13; Co 3.68 2.22 -6.16; Co -3.82 2.18 -6.11; Si 1.90 -3.20 -6.59; Si -1.92 3.24 -6.59; C 4.88 -4.69 3.43; C 0.10 -4.87 5.94; C 2.70 4.14 5.99; Si -3.79 4.38 -5.27; Si -3.82 4.39 5.27; Si -5.70 1.14 -5.28; Si -3.65 0.02 -6.96; C 3.12 -4.15 5.94; Si 3.75 0.05 -6.98; Si 1.82 3.33 -6.97; Si -2.03 -3.32 -6.96; Si -1.24 0.41 7.88; Si 5.71 -1.64 5.41; Si 0.94 -1.87 7.87; Si 1.82 1.13 7.87; Co 3.77 -4.32 -6.13; Co 5.67 -0.94 -6.18; C -6.88 3.70 3.42; Si -2.06 -2.60 7.86; Si -0.34 3.39 7.87; Si 4.86 -4.65 5.33; Si 7.32 -4.43 0.69; C 0.09 1.65 8.48; C -0.80 -1.32 8.50; Si 1.81 -0.94 -8.42; Si 0.04 2.18 -8.42; Si -7.54 4.29 -0.76; Si -1.81 -1.35 -8.44; C 2.24 -0.62 8.48; Si 3.97 -1.15 7.88; Si -3.40 2.64 7.84; Si -4.28 -0.36 7.86; C -6.43 1.89 5.97; C -3.00 0.89 8.47; C 6.16 -3.40 5.97; Si 0.10 -4.87 7.84; Co -7.55 4.38 -3.05; Si 2.72 4.15 7.88; C 1.40 -3.62 8.48; Si -5.71 3.34 -6.59; C 3.13 2.37 8.48; Si -3.56 2.13 -8.40; Co -0.09 -0.04 -9.40; Si 3.12 -4.14 7.84; Si 5.54 -3.06 -6.96; Si 7.46 -4.27 -3.83; Si 3.63 2.15 -8.42; Si -6.85 3.66 5.33; Co 1.58 -3.24 -8.73; C -3.82 -2.12 8.40; Si -0.26 -4.47 -8.40; C -2.09 3.88 8.48; Co -1.84 3.53 -8.73; C -1.62 -4.34 8.47; C 1.00 4.63 8.50; Co -3.26 0.01 -9.36; C 4.44 -2.92 8.47; C 5.26 0.10 8.50; Si 3.65 -4.03 -8.40; Co 3.80 0.06 -9.40; Co 1.76 3.38 -9.40; Si -0.20 -2.53 -9.85; Si -1.74 1.62 -9.90; Si 1.82 1.13 -10.02; Si 5.79 -0.78 -8.44; Co -2.25 -3.67 -9.36; Si -7.64 4.41 -5.34; Si -6.42 1.88 7.87; C -5.12 3.15 8.48; Si 0.08 1.65 10.36; Co 7.35 -4.28 -6.18; Si -0.82 -1.27 10.42; Si 6.16 -3.40 7.85; Si 2.24 -0.63 10.36; Si 3.18 -2.20 -9.90; Co -5.54 3.11 -8.73; Si -3.81 -2.12 -9.92; Si -3.05 0.86 10.37; Si -0.33 4.72 -9.85; C 0.53 -0.05 11.05; Si 1.42 -3.60 10.38; Si 3.14 2.38 10.36; Co 5.34 -2.70 -9.36; Si -3.81 -2.12 10.25; C -1.69 2.08 10.91; Si -5.27 1.21 -9.85; Si -2.08 3.85 10.38; Si -3.81 4.39 -9.67; C -2.64 -0.85 10.98; Si -1.62 -4.27 10.37; C -0.29 -3.00 10.94; Si 1.06 4.62 10.42; C 1.45 2.84 11.05; C 2.76 -2.38 10.91; C 3.49 0.61 11.05; Si 5.23 0.05 10.42; Si 4.50 -2.95 10.37; Si 7.13 -4.24 -8.44; Si -5.15 3.16 10.38; C -4.81 1.37 10.94; C -3.31 -3.77 10.98; C -3.81 4.39 11.02; C 5.77 -1.74 10.98; Si -7.25 3.97 -9.90; C 4.93 -4.73 10.94; C -6.88 3.70 10.91"}, "run_times": ["relaxations with the learned potential PET-MAD, which propose the guest's sites, 3 runs (96 to 212 atoms): 59 to 439 s each on 16 vCPUs (AMD EPYC, Intel Xeon).", "r²SCAN relaxation, 6 runs (96 to 212 atoms): 70 to 390 s each on 8 vCPUs (AMD EPYC).", "r²SCAN single point, with a search for lower electronic states, in the DFT code, 2 runs (96 atoms): 462 to 477 s each on 8 vCPUs (AMD EPYC).", "PBEsol stresses of the perfect crystal, for its lattice, in the DFT code (3 atoms): 6 s on 16 vCPUs (AMD EPYC).", "PBEsol single point, with a search for lower electronic states, in the DFT code, 2 runs (96 atoms): 176 to 182 s each on 8 vCPUs (AMD EPYC).", "RPBE stresses of the perfect crystal, for its lattice, in the DFT code (3 atoms): 6 s on 16 vCPUs (AMD EPYC).", "RPBE single point, with a search for lower electronic states, in the DFT code, 2 runs (96 atoms): 163 to 236 s each on 8 vCPUs (AMD EPYC).", "r²SCAN single point, with a search for lower electronic states, in the DFT code, 3 runs (212 atoms): 770 to 1,381 s each on 16 vCPUs (AMD EPYC).", "PBEsol single point, with a search for lower electronic states, in the DFT code, 2 runs (212 atoms): 328 to 337 s each on 16 vCPUs (AMD EPYC).", "RPBE single point, with a search for lower electronic states, in the DFT code, 2 runs (212 atoms): 403 to 464 s each on 16 vCPUs (AMD EPYC).", "r²SCAN relaxation (212 atoms): 798 s on 16 vCPUs (AMD EPYC).", "r²SCAN relaxation, 4 runs (212 atoms): 16 to 29 s each on one H200.", "r²SCAN single point, with a search for lower electronic states, in the DFT code, 4 runs (212 atoms): 35 to 103 s each on one H200.", "PBEsol single point, with a search for lower electronic states, in the DFT code, 2 runs (212 atoms): 22 to 30 s each on one H200.", "RPBE single point, with a search for lower electronic states, in the DFT code, 2 runs (212 atoms): 21 to 32 s each on one H200."]}